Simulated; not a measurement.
{"subject": "Diffusion of As along the coincidence interface of Cu(111) with Si-terminated 3C-SiC(111)", "series": ["Solutes and the host's own atoms diffusing along the coincidence interface of Cu(111) with Si-terminated 3C-SiC(111), in which the moving element changes", "Diffusion of As along interfaces of Cu (fcc), in which the liner or cap changes"], "method": "Plane-wave PAW r²SCAN, at a cutoff of 450 eV, with no spin–orbit coupling, zero-point energy, tunnelling or entropy. The periodic cell has 163 sites and one defect, 9.1 Å from its images. Its size is fixed, as are the atoms at its second interface, 14.4 Å away through the Cu and 10.3 Å on the other side. The perfect crystal's cell has 108 sites, and meshes that are about as dense. A learned potential proposed the defect's forms and the hops between them, some of several atoms at once, from 4.5 Å into the Cu, where heights are negative, to 1.0 Å beyond the interface. The guest wasn't tried on the sites of the SiC or inside that, where it may lie lower. An optimiser of ours then relaxed on r²SCAN's forces the forms that might be lowest, and the forms and saddles of the lowest routes, aiming at 0.03 eV/Å, on 6 k-points and with a Gaussian smearing of 0.25 eV. Those runs had no spin. Hops in which atoms pass from site to site in a ring round the cell were left out. Each relaxed hop was traced from end to end, in steps that move no atom by more than about 1 Å, so a short one may have no points but its ends and its top. No frequencies were calculated. Each energy is a single point on 34 k-points, with a search for lower electronic states, extrapolated from a smearing of 0.15 eV. There the program solves a few k-points and interpolates to the rest, and the search's trials take a coarser mesh. The other methods are such single points on r²SCAN's deciding structures, on 34 k-points, scaled to their own volume of Cu: PBEsol (390 eV, lengths × 0.9964) and RPBE (390 eV, lengths × 1.0269). Lengths, charges and moments are r²SCAN's. A route is a chain of hops that carries As on without end, at least partly along the named direction, and its migration barrier is its highest point over that defect's lowest form. A guest and its vacancy or extra atom travel together, within about half the cell's width, so routes on which they part are left out. Each activation energy counts from the lowest state in its own cell, so where the interface binds the mover it can have a higher one than the crystal and still carry more. An activation energy adds the cost of forming that defect from the lowest state of As in the same cell, with the host's atoms taken from or given to the perfect crystal.", "known_errors": "In random cases without a gap, a second search, twice as hard and on another potential, changed the easiest direction's value by 0.03 eV on average (2% of the mean value), and by over 0.1 eV in 4 of 32, and the other direction's by 0.02 eV on average (1% of the mean value), and by over 0.1 eV in 3 of 32. In tests, mostly of metals' grain boundaries, a new search in a cell of about twice the area changed the easiest direction's value by 0.15 eV on average (8% of the mean value), and by over 0.1 eV in 7 of 12, and the other direction's by 0.13 eV on average (6% of the mean value), and by over 0.1 eV in 3 of 11. One ordered boundary or interface at 0 K isn't a real one, which is more disordered and has many routes.", "lab_check": "This sort missed its lab check, of activation energies along wires' interfaces. Differences between liners or caps were off by 0.39 eV, or 128% of their measured size. Real liners and caps are often amorphous, and ours are crystals.", "clean_interface": {"method": "r²SCAN", "surface_cells_of_wire_and_partner": [13, 9], "angle_between_their_shortest_lattice_vectors_deg": 13.9, "wire_strain_percent": 0, "partner_principal_strains_percent": [-1.4, -1.4], "wire_thickness_A": 14.4, "partner_thickness_A": 10.3, "wire_atoms_in_a_full_layer": 13, "wire_atoms_added_at_the_interface": 0, "wires_outer_layers": [{"atoms": 13, "spacing_from_the_partners_first_layer_A": 2.2}], "pairs_across_the_interface": {"Cu-C": {"shortest_A": 2.81}, "Cu-Si": {"shortest_A": 2.33, "within_2.92_A": {"pairs_per_nm2": 26.4, "mean_A": 2.55}}}, "work_of_separation_J_m2": 3.3, "work_of_parting_one_layer_within_the_wire_J_m2": 2.95, "found_by": "learned potentials' searches over translations and the number of the wire's atoms, with the lowest forms relaxed in r²SCAN. The orientation and termination were chosen, and the interface was kept sharp."}, "in_the_perfect_crystal": [{"defect": "As on a site", "searched": {"PET-MAD": {"starts": 5, "forms": 1}, "r²SCAN": {"forms": 1}}, "forms": [{"form": "A", "As": {"neighbours_A": {"Cu": [2.56, 2.57, 2.57, 2.57, 2.57, 2.57, 2.57, 2.57, 2.57, 2.57, 2.57, 2.57]}, "next_atom_beyond_those_A": 3.6, "Voronoi_volume_A3": 12.0, "from_the_nearest_Cu_site_A": 0.0, "Bader_charge_e": -0.37}, "over_the_lowest_form_eV": {"r²SCAN": 0.0}}], "lowest_form_over_the_lowest_state_of_As_here_eV": {"r²SCAN": 0.0, "PBEsol": 0.0, "RPBE": 0.0}}, {"defect": "As in place of Cu, with one Cu vacancy", "searched": {"PET-MAD": {"starts": 20, "forms": 5, "paths": 10}, "r²SCAN": {"forms": 1, "paths": 2, "further_tops_looked_at": 1}}, "forms": [{"form": "A", "As": {"neighbours_A": {"Cu": [2.51, 2.51, 2.51, 2.51, 2.56, 2.56, 2.6, 2.6, 2.6, 2.6, 2.61]}, "next_atom_beyond_those_A": 3.53, "Voronoi_volume_A3": 12.9, "from_the_nearest_Cu_site_A": 0.09, "Bader_charge_e": -0.37}, "emptiest_Cu_site_before_it_was_emptied": {"neighbours_A": {"Cu": [2.53, 2.53, 2.53, 2.53, 2.53, 2.53, 2.53, 2.53, 2.53, 2.53, 2.53, 2.53]}, "next_atom_beyond_those_A": 3.58, "Voronoi_volume_A3": 11.4}, "nearest_atom_to_that_site_now_A": 2.44, "As_to_that_A": 2.44, "over_the_lowest_form_eV": {"r²SCAN": 0.0}}], "lowest_form_over_the_lowest_state_of_As_here_eV": {"r²SCAN": 0.84, "PBEsol": 0.96, "RPBE": 0.75}, "main_hops": [{"hop": 1, "between_forms": ["A", "A"], "atoms_that_move_A": [["As", 2.36]], "As_at_the_top": {"neighbours_A": {"Cu": [2.33, 2.33, 2.34, 2.34, 2.77, 2.77, 2.77, 2.78]}, "next_atom_beyond_those_A": 3.34, "Voronoi_volume_A3": 14.7, "Bader_charge_e": -0.25}, "top_over_its_two_ends_eV": {"r²SCAN": [0.58, 0.58]}, "top_over_the_lowest_form_eV": {"r²SCAN": 0.58}}, {"hop": 2, "between_forms": ["A", "A"], "atoms_that_move_A": [["Cu", 2.52]], "Cu_at_the_top": {"neighbours_A": {"Cu": [2.32, 2.35, 2.36, 2.69, 2.7, 2.79, 2.79], "As": [2.33]}, "next_atom_beyond_those_A": 3.29, "Voronoi_volume_A3": 14.6, "Bader_charge_e": 0.12}, "top_over_its_two_ends_eV": {"r²SCAN": [0.8, 0.8]}, "top_over_the_lowest_form_eV": {"r²SCAN": 0.8}}], "lowest_route_in_any_direction": {"hops_in_a_repeat": 4, "repeat_A": 2.53, "highest_hop": 2, "migration_barrier_eV": {"r²SCAN": 0.8, "PBEsol": 0.82, "RPBE": 0.68}}}, {"defect": "As as an interstitial, or on a site beside an interstitial Cu atom", "not_calculated": "The learned potential put this defect's forms, and any routes that it found, over 1 eV above another's."}], "at_the_interface": [{"defect": "As on a site", "searched": {"PET-MAD": {"starts": 26, "forms": 10}, "r²SCAN": {"forms": 1}}, "forms": [{"form": "A", "As": {"height_A": -1.14, "neighbours_A": {"Si": [2.39], "Cu": [2.55, 2.55, 2.55, 2.57, 2.57, 2.57, 2.59, 2.59, 2.59]}, "next_atom_beyond_those_A": 3.4, "Voronoi_volume_A3": 12.9, "from_the_nearest_Cu_site_A": 0.09, "Bader_charge_e": -0.73}, "over_the_lowest_form_eV": {"r²SCAN": 0.0}}], "lowest_form_over_the_lowest_state_of_As_here_eV": {"r²SCAN": 0.0, "PBEsol": 0.0, "RPBE": 0.0}}, {"defect": "As in place of Cu, with one Cu vacancy", "searched": {"PET-MAD": {"starts": 240, "forms": 212, "paths": 354}, "r²SCAN": {"forms": 15, "paths": 12, "further_tops_looked_at": 18}}, "forms": [{"form": "A", "As": {"height_A": -1.19, "neighbours_A": {"Si": [2.4], "Cu": [2.48, 2.52, 2.52, 2.53, 2.55, 2.6, 2.61, 2.64]}, "next_atom_beyond_those_A": 3.39, "Voronoi_volume_A3": 13.6, "from_the_nearest_Cu_site_A": 0.09, "Bader_charge_e": -0.74}, "emptiest_Cu_site_before_it_was_emptied": {"height_A": -3.24, "neighbours_A": {"Cu": [2.49, 2.49, 2.51, 2.51, 2.52, 2.52, 2.52, 2.52, 2.54, 2.54, 2.55, 2.57]}, "next_atom_beyond_those_A": 3.52, "Voronoi_volume_A3": 11.4}, "nearest_atom_to_that_site_now_A": 2.45, "As_to_that_A": 2.48, "over_the_lowest_form_eV": {"r²SCAN": 0.0}}, {"form": "B", "As": {"height_A": -1.17, "neighbours_A": {"Si": [2.4], "Cu": [2.49, 2.54, 2.55, 2.55, 2.56, 2.57, 2.57, 2.59]}, "next_atom_beyond_those_A": 3.39, "Voronoi_volume_A3": 13.9, "from_the_nearest_Cu_site_A": 0.11, "Bader_charge_e": -0.74}, "emptiest_Cu_site_before_it_was_emptied": {"height_A": -1.16, "neighbours_A": {"Si": [2.39], "Cu": [2.47, 2.49, 2.52, 2.52, 2.53, 2.54, 2.54, 2.55, 2.57]}, "next_atom_beyond_those_A": 3.22, "Voronoi_volume_A3": 12.3}, "nearest_atom_to_that_site_now_A": 2.27, "As_to_that_A": 2.58, "over_the_lowest_form_eV": {"r²SCAN": 0.04}}, {"form": "C", "As": {"height_A": -1.18, "neighbours_A": {"Si": [2.4], "Cu": [2.5, 2.53, 2.53, 2.54, 2.55, 2.55, 2.59, 2.6]}, "next_atom_beyond_those_A": 3.38, "Voronoi_volume_A3": 13.9, "from_the_nearest_Cu_site_A": 0.1, "Bader_charge_e": -0.72}, "emptiest_Cu_site_before_it_was_emptied": {"height_A": -1.14, "neighbours_A": {"Si": [2.38], "Cu": [2.47, 2.5, 2.52, 2.52, 2.53, 2.54, 2.54, 2.57, 2.58]}, "next_atom_beyond_those_A": 3.06, "Voronoi_volume_A3": 12.3}, "nearest_atom_to_that_site_now_A": 2.27, "As_to_that_A": 2.6, "over_the_lowest_form_eV": {"r²SCAN": 0.09}}, {"form": "D", "As": {"height_A": -3.2, "neighbours_A": {"Cu": [2.48, 2.49, 2.5, 2.56, 2.56, 2.57, 2.58, 2.59, 2.66, 2.67, 2.7]}, "next_atom_beyond_those_A": 3.54, "Voronoi_volume_A3": 13.1, "from_the_nearest_Cu_site_A": 0.09, "Bader_charge_e": -0.38}, "emptiest_Cu_site_before_it_was_emptied": {"height_A": -3.16, "neighbours_A": {"Cu": [2.51, 2.52, 2.52, 2.52, 2.52, 2.52, 2.53, 2.55, 2.55, 2.56, 2.6, 2.62]}, "next_atom_beyond_those_A": 3.48, "Voronoi_volume_A3": 11.6}, "nearest_atom_to_that_site_now_A": 2.43, "As_to_that_A": 2.44, "over_the_lowest_form_eV": {"r²SCAN": 0.73}}, {"form": "E", "As": {"height_A": -3.19, "neighbours_A": {"Cu": [2.48, 2.51, 2.52, 2.55, 2.56, 2.56, 2.57, 2.6, 2.66, 2.66, 2.71]}, "next_atom_beyond_those_A": 3.48, "Voronoi_volume_A3": 13.1, "from_the_nearest_Cu_site_A": 0.1, "Bader_charge_e": -0.38}, "emptiest_Cu_site_before_it_was_emptied": {"height_A": -3.16, "neighbours_A": {"Cu": [2.51, 2.52, 2.52, 2.52, 2.52, 2.52, 2.53, 2.55, 2.55, 2.56, 2.6, 2.62]}, "next_atom_beyond_those_A": 3.48, "Voronoi_volume_A3": 11.6}, "nearest_atom_to_that_site_now_A": 2.42, "As_to_that_A": 2.42, "over_the_lowest_form_eV": {"r²SCAN": 0.74}}, {"form": "F", "As": {"height_A": -3.2, "neighbours_A": {"Cu": [2.49, 2.5, 2.55, 2.55, 2.56, 2.56, 2.57, 2.59, 2.59, 2.67, 2.77]}, "next_atom_beyond_those_A": 3.53, "Voronoi_volume_A3": 13.2, "from_the_nearest_Cu_site_A": 0.09, "Bader_charge_e": -0.38}, "emptiest_Cu_site_before_it_was_emptied": {"height_A": -3.18, "neighbours_A": {"Cu": [2.49, 2.51, 2.52, 2.52, 2.52, 2.53, 2.53, 2.54, 2.54, 2.55, 2.57, 2.62]}, "next_atom_beyond_those_A": 3.51, "Voronoi_volume_A3": 11.5}, "nearest_atom_to_that_site_now_A": 2.41, "As_to_that_A": 2.43, "over_the_lowest_form_eV": {"r²SCAN": 0.77}}], "lowest_form_over_the_lowest_state_of_As_here_eV": {"r²SCAN": 0.8, "PBEsol": 0.91, "RPBE": 0.75}, "main_hops": [{"hop": 1, "between_forms": ["one that isn't listed", "one that isn't listed"], "atoms_that_move_A": [["Cu", 2.53]], "Cu_at_the_top": {"height_A": -2.07, "neighbours_A": {"Cu": [2.32, 2.36, 2.4, 2.7, 2.73, 2.78, 2.81], "As": [2.36]}, "next_atom_beyond_those_A": 3.18, "Voronoi_volume_A3": 14.9, "Bader_charge_e": 0.11}, "top_over_the_lowest_form_eV": {"r²SCAN": 1.35}}, {"hop": 2, "between_forms": ["one that isn't listed", "one that isn't listed"], "atoms_that_move_A": [["Cu", 2.61]], "Cu_at_the_top": {"height_A": -2.05, "neighbours_A": {"As": [2.35], "Cu": [2.35, 2.36, 2.38, 2.56, 2.71, 2.77, 2.84]}, "next_atom_beyond_those_A": 3.27, "Voronoi_volume_A3": 14.9, "Bader_charge_e": 0.12}, "top_over_the_lowest_form_eV": {"r²SCAN": 1.36}}, {"hop": 3, "between_forms": ["D", "E"], "atoms_that_move_A": [["As", 2.34]], "As_at_the_top": {"height_A": -3.18, "neighbours_A": {"Cu": [2.29, 2.33, 2.36, 2.48, 2.73, 2.74, 2.9, 2.9]}, "next_atom_beyond_those_A": 3.28, "Voronoi_volume_A3": 15.1, "Bader_charge_e": -0.27}, "top_over_its_two_ends_eV": {"r²SCAN": [0.64, 0.62]}, "top_over_the_lowest_form_eV": {"r²SCAN": 1.37}}, {"hop": 4, "between_forms": ["D", "F"], "atoms_that_move_A": [["Cu", 2.48]], "Cu_at_the_top": {"height_A": -3.05, "neighbours_A": {"As": [2.32], "Cu": [2.33, 2.41, 2.47, 2.56, 2.65, 2.86, 2.86]}, "next_atom_beyond_those_A": 3.27, "Voronoi_volume_A3": 14.8, "Bader_charge_e": 0.14}, "top_over_its_two_ends_eV": {"r²SCAN": [0.66, 0.62]}, "top_over_the_lowest_form_eV": {"r²SCAN": 1.39}}], "lowest_route_along_[-101]": {"hops_in_a_repeat": 19, "repeat_A": {"[-101]": 2.53, "[1-21]": 8.76}, "highest_hop": 4, "migration_barrier_eV": {"r²SCAN": 1.39, "PBEsol": 1.27, "RPBE": 1.13}}, "lowest_route_along_[1-21]": {"hops_in_a_repeat": 19, "repeat_A": {"[-101]": 2.53, "[1-21]": 8.76}, "highest_hop": 4, "migration_barrier_eV": {"r²SCAN": 1.39, "PBEsol": 1.27, "RPBE": 1.13}}}, {"defect": "As as an interstitial, or on a site beside an interstitial Cu atom", "not_calculated": "The learned potential put this defect's forms, and any routes that it found, over 1 eV above another's."}], "result": {"in the perfect crystal": {"carried_in_r²SCAN_by": "As in place of Cu, with one Cu vacancy", "activation_energy_eV": {"r²SCAN": 1.64, "PBEsol": 1.78, "RPBE": 1.43}}, "along [-101]": {"carried_in_r²SCAN_by": "As in place of Cu, with one Cu vacancy", "activation_energy_eV": {"r²SCAN": 2.19, "PBEsol": 2.18, "RPBE": 1.88}}, "along [1-21]": {"carried_in_r²SCAN_by": "As in place of Cu, with one Cu vacancy", "activation_energy_eV": {"r²SCAN": 2.19, "PBEsol": 2.18, "RPBE": 1.88}}, "segregation_energy_eV_negative_if_bound": {"r²SCAN": -0.85, "PBEsol": -0.68, "RPBE": -0.73}, "easiest_top_over_the_lowest_state_in_the_perfect_crystal_eV": {"r²SCAN": 1.34, "PBEsol": 1.5, "RPBE": 1.15}, "easiest_direction_less_the_perfect_crystal_eV": {"r²SCAN": 0.56, "PBEsol": 0.41, "RPBE": 0.45}, "agreement": "The methods agree on the sign. In r²SCAN, PBEsol and RPBE the activation energy is higher along the interface. They span 0.15 eV, or 27% of the largest.", "with_the_segregation_energy_counted": {"about": "That difference plus the segregation energy is the change in the activation energy of the flux of As, while it's dilute and in equilibrium with the perfect crystal. A strongly bound one soon fills its sites, and then gains less.", "easiest_direction_less_the_perfect_crystal_eV": {"r²SCAN": -0.3, "PBEsol": -0.27, "RPBE": -0.28}, "agreement": "The methods agree on the sign. In r²SCAN, PBEsol and RPBE that flux has a lower activation energy along the interface. They span 0.03 eV, or 10% of the largest."}, "log10_rates": {"about": "The common logarithm of (kT/h) exp(−E/kT), per second, with that activation energy as E. The prefactor is assumed, and entropies and correlation are left out, so it may be off by a few powers of ten.", "at_100_C": {"easiest direction": {"r²SCAN": -16.7, "PBEsol": -16.6, "RPBE": -12.5, "spread": 4.2}, "perfect crystal": {"r²SCAN": -9.3, "PBEsol": -11.2, "RPBE": -6.4, "spread": 4.8}}, "at_400_C": {"easiest direction": {"r²SCAN": -3.2, "PBEsol": -3.2, "RPBE": -0.9, "spread": 2.3}, "perfect crystal": {"r²SCAN": 0.9, "PBEsol": -0.2, "RPBE": 2.4, "spread": 2.6}}}}, "structures": {"of": "As in place of Cu, with one Cu vacancy, at the interface, relaxed in r²SCAN", "cell_A": [[8.8487, 2.1895, 0.0], [-6.3205, 6.5684, 0.0], [0.0, 0.0, 24.6907]], "interface_at_z_A": 12.35, "symbols": "Si Si Si Si Si Si Si Si Si C C C C C C C C C Cu Cu Cu Cu Cu Cu Cu Cu Cu Cu Cu Cu Cu Si Si Si Si Si Si Si Si Si C C C C C C C C C Si Si Si Si Si Si Si Si Si C C C C C C C C C Si Si Si Si Si Si Si Si Si C C C C C C C C C Cu Cu Cu Cu Cu Cu Cu Cu Cu Cu Cu Cu Cu Cu Cu Cu Cu Cu Cu Cu Cu Cu Cu Cu Cu Cu Cu Cu Cu Cu Cu Cu Cu Cu Cu Cu Cu Cu Cu Cu Cu Cu Cu Cu Cu Cu Cu Cu Cu Cu Cu Cu Cu Cu Cu Cu Cu Cu Cu Cu Cu Cu Cu Cu Cu Cu Cu Cu Cu Cu Cu Cu Cu Cu Cu Cu As", "lowest_form_A": [[-2.1, 2.19, 21.06], [-6.31, 6.56, 21.04], [0.85, 2.91, 21.06], [-4.21, 4.38, 21.06], [-3.35, 7.3, 21.06], [3.8, 3.65, 21.06], [-1.25, 5.11, 21.08], [5.92, 1.46, 21.06], [1.69, 5.83, 21.06], [-0.83, 3.4, 21.69], [1.28, 1.2, 21.67], [2.11, 4.13, 21.62], [-2.94, 5.59, 21.69], [4.23, 1.94, 21.62], [5.06, 4.87, 21.62], [0.01, 6.33, 21.69], [7.19, 2.69, 21.67], [2.94, 7.06, 21.67], [5.03, 4.46, 23.58], [3.69, 6.58, 23.55], [-6.31, 6.56, 23.5], [-1.25, 2.24, 23.5], [-2.57, 4.43, 23.49], [-3.74, 6.54, 23.5], [1.32, 2.08, 23.55], [-0.01, 4.31, 23.49], [-1.18, 6.58, 23.49], [3.9, 2.17, 23.58], [2.48, 4.3, 23.58], [1.23, 6.54, 23.5], [6.4, 2.28, 23.55], [2.96, 0.73, 13.44], [-1.25, 5.11, 13.42], [-0.42, 8.01, 13.43], [0.84, 2.94, 13.44], [1.71, 5.84, 13.44], [-6.31, 6.58, 13.56], [3.81, 3.65, 13.46], [-4.17, 4.38, 13.44], [6.75, 4.37, 13.44], [4.22, 1.94, 14.11], [0.02, 6.32, 14.1], [7.16, 2.67, 14.11], [2.12, 4.14, 14.1], [2.98, 7.05, 14.1], [1.27, 1.23, 14.11], [5.07, 4.86, 14.11], [-2.93, 5.6, 14.11], [-0.84, 3.41, 14.11], [-2.93, 5.6, 16.0], [-0.84, 3.41, 16.0], [0.02, 6.32, 16.0], [1.28, 1.22, 16.01], [2.12, 4.14, 16.01], [2.97, 7.05, 16.0], [4.22, 1.94, 16.01], [5.07, 4.86, 16.01], [7.17, 2.67, 16.0], [-1.67, 6.81, 16.63], [0.43, 4.62, 16.63], [1.28, 7.54, 16.62], [2.54, 2.43, 16.63], [3.38, 5.35, 16.63], [-4.62, 6.08, 16.62], [5.49, 3.16, 16.63], [-2.52, 3.89, 16.64], [-0.41, 1.7, 16.62], [-2.52, 3.89, 18.53], [-0.41, 1.7, 18.52], [0.43, 4.62, 18.53], [-4.62, 6.08, 18.52], [2.54, 2.43, 18.53], [3.38, 5.35, 18.53], [-1.67, 6.81, 18.53], [5.49, 3.16, 18.53], [1.27, 7.54, 18.52], [-1.25, 5.11, 19.17], [0.85, 2.91, 19.15], [1.69, 5.84, 19.15], [-3.36, 7.29, 19.15], [3.8, 3.65, 19.14], [-4.21, 4.38, 19.15], [-0.4, 8.03, 19.15], [-2.09, 2.19, 19.15], [-6.31, 6.57, 19.14], [6.31, 3.66, 0.91], [5.04, 5.86, 0.9], [-5.05, 5.85, 0.9], [-0.01, 1.45, 0.9], [-1.28, 3.65, 0.88], [-2.51, 5.85, 0.88], [2.55, 1.46, 0.91], [1.25, 3.62, 0.9], [0.01, 5.81, 0.88], [5.09, 1.45, 0.9], [3.8, 3.65, 0.92], [2.53, 5.82, 0.91], [1.28, 8.01, 0.9], [7.59, 2.91, 2.97], [-2.53, 2.92, 2.96], [-3.79, 5.12, 2.96], [1.26, 0.73, 2.97], [-0.01, 2.91, 2.96], [-1.26, 5.1, 2.95], [-2.52, 7.29, 2.96], [2.53, 2.91, 2.98], [1.26, 5.1, 2.96], [0.01, 7.28, 2.96], [5.06, 2.91, 2.98], [3.8, 5.11, 2.98], [2.53, 7.29, 2.98], [-2.54, 4.38, 5.02], [-3.79, 6.56, 5.03], [1.26, 2.18, 5.03], [-0.0, 4.36, 5.02], [-1.26, 6.56, 5.02], [3.79, 2.18, 5.03], [2.53, 4.37, 5.03], [1.27, 6.55, 5.04], [6.32, 2.18, 5.03], [5.06, 4.37, 5.03], [3.79, 6.56, 5.04], [-6.32, 6.56, 5.03], [-1.27, 2.18, 5.02], [-1.28, 3.64, 7.08], [-2.53, 5.84, 7.09], [2.52, 1.45, 7.1], [1.27, 3.64, 7.08], [0.0, 5.82, 7.09], [5.07, 1.45, 7.08], [3.79, 3.64, 7.09], [2.53, 5.84, 7.13], [1.28, 8.0, 7.09], [6.33, 3.63, 7.1], [5.04, 5.83, 7.09], [-5.07, 5.82, 7.1], [-0.01, 1.44, 7.08], [-0.04, 2.91, 9.11], [-1.26, 5.09, 9.17], [-2.51, 7.31, 9.15], [2.54, 2.92, 9.16], [1.27, 5.07, 9.14], [0.01, 7.24, 9.11], [5.05, 2.91, 9.15], [3.78, 5.11, 9.16], [7.57, 2.87, 9.12], [-2.56, 2.92, 9.15], [-3.77, 5.11, 9.12], [1.26, 0.73, 9.12], [1.23, 2.26, 11.18], [-0.01, 4.37, 11.25], [-1.25, 6.53, 11.26], [3.77, 2.18, 11.33], [2.55, 4.39, 11.32], [1.33, 6.52, 11.14], [6.26, 2.09, 11.17], [5.06, 4.34, 11.32], [3.88, 6.55, 11.18], [-1.33, 2.15, 11.17], [-2.52, 4.38, 11.26], [-3.76, 6.62, 11.18], [-6.31, 6.49, 11.16]], "top_of_the_easiest_route_A": [[-2.1, 2.19, 21.06], [-6.31, 6.56, 21.04], [0.85, 2.91, 21.06], [-4.21, 4.38, 21.06], [-3.35, 7.3, 21.06], [3.8, 3.65, 21.06], [-1.25, 5.11, 21.08], [5.92, 1.46, 21.06], [1.69, 5.83, 21.06], [-0.83, 3.4, 21.69], [1.28, 1.2, 21.67], [2.11, 4.13, 21.62], [-2.94, 5.59, 21.69], [4.23, 1.94, 21.62], [5.06, 4.87, 21.62], [0.01, 6.33, 21.69], [7.19, 2.69, 21.67], [2.94, 7.06, 21.67], [5.03, 4.46, 23.58], [3.69, 6.58, 23.55], [-6.31, 6.56, 23.5], [-1.25, 2.24, 23.5], [-2.57, 4.43, 23.49], [-3.74, 6.54, 23.5], [1.32, 2.08, 23.55], [-0.01, 4.31, 23.49], [-1.18, 6.58, 23.49], [3.9, 2.17, 23.58], [2.48, 4.3, 23.58], [1.23, 6.54, 23.5], [6.4, 2.28, 23.55], [2.95, 0.73, 13.45], [-1.25, 5.11, 13.43], [-0.42, 8.0, 13.45], [0.86, 2.93, 13.46], [1.71, 5.84, 13.46], [-6.3, 6.57, 13.44], [3.83, 3.63, 13.51], [-4.18, 4.36, 13.42], [6.77, 4.36, 13.44], [4.23, 1.92, 14.14], [0.02, 6.31, 14.11], [7.18, 2.66, 14.1], [2.13, 4.14, 14.12], [2.98, 7.05, 14.08], [1.27, 1.22, 14.11], [5.09, 4.86, 14.11], [-2.94, 5.59, 14.1], [-0.83, 3.41, 14.1], [-2.94, 5.59, 16.0], [-0.83, 3.4, 16.0], [0.02, 6.32, 16.01], [1.27, 1.22, 16.0], [2.13, 4.13, 16.02], [2.97, 7.05, 15.99], [4.23, 1.94, 16.03], [5.08, 4.86, 16.01], [7.18, 2.66, 16.0], [-1.67, 6.8, 16.64], [0.44, 4.61, 16.64], [1.28, 7.53, 16.62], [2.54, 2.43, 16.64], [3.39, 5.35, 16.63], [-4.62, 6.08, 16.62], [5.5, 3.15, 16.64], [-2.51, 3.89, 16.64], [-0.41, 1.7, 16.62], [-2.52, 3.89, 18.54], [-0.41, 1.7, 18.52], [0.43, 4.61, 18.54], [-4.62, 6.08, 18.52], [2.54, 2.43, 18.53], [3.38, 5.35, 18.53], [-1.67, 6.8, 18.54], [5.49, 3.16, 18.53], [1.28, 7.54, 18.52], [-1.25, 5.1, 19.17], [0.85, 2.91, 19.16], [1.69, 5.84, 19.15], [-3.36, 7.29, 19.15], [3.8, 3.64, 19.14], [-4.2, 4.38, 19.15], [-0.4, 8.02, 19.15], [-2.09, 2.19, 19.15], [-6.31, 6.56, 19.14], [6.31, 3.67, 0.91], [5.04, 5.87, 0.9], [-5.05, 5.86, 0.9], [-0.02, 1.46, 0.9], [-1.29, 3.66, 0.88], [-2.51, 5.86, 0.88], [2.55, 1.47, 0.91], [1.25, 3.62, 0.9], [0.01, 5.82, 0.88], [5.09, 1.46, 0.9], [3.8, 3.65, 0.92], [2.52, 5.82, 0.91], [1.28, 8.02, 0.9], [7.58, 2.93, 2.96], [-2.54, 2.94, 2.96], [-3.79, 5.13, 2.95], [1.26, 0.75, 2.96], [-0.01, 2.93, 2.96], [-1.26, 5.12, 2.96], [-2.52, 7.31, 2.96], [2.53, 2.93, 2.98], [1.26, 5.11, 2.97], [0.0, 7.3, 2.95], [5.06, 2.93, 2.97], [3.79, 5.12, 2.97], [2.53, 7.31, 2.96], [-2.54, 4.4, 5.02], [-3.78, 6.59, 5.0], [1.26, 2.21, 5.02], [-0.01, 4.39, 5.05], [-1.26, 6.58, 5.03], [3.8, 2.21, 5.03], [2.52, 4.39, 5.03], [1.25, 6.58, 5.01], [6.32, 2.21, 5.01], [5.04, 4.4, 5.03], [3.79, 6.59, 5.0], [-6.32, 6.59, 5.0], [-1.28, 2.21, 5.02], [-1.3, 3.66, 7.11], [-2.52, 5.84, 7.1], [2.54, 1.46, 7.04], [1.25, 3.7, 7.13], [0.01, 5.83, 7.12], [5.08, 1.47, 7.09], [3.78, 3.71, 7.12], [2.51, 5.9, 7.03], [1.25, 8.05, 7.04], [6.27, 3.68, 7.08], [5.01, 5.86, 7.1], [-5.04, 5.87, 7.04], [-0.03, 1.48, 7.05], [-0.08, 2.92, 9.15], [-1.27, 5.08, 9.18], [-2.46, 7.24, 9.18], [2.51, 5.08, 9.29], [0.05, 7.22, 9.13], [5.04, 2.92, 9.2], [2.53, 7.4, 9.06], [7.51, 2.92, 9.09], [-2.64, 2.92, 9.15], [-3.83, 5.11, 9.13], [1.22, 0.74, 9.11], [1.15, 2.17, 11.24], [-0.07, 4.32, 11.29], [-1.24, 6.5, 11.28], [3.76, 2.11, 11.42], [2.45, 4.29, 11.63], [1.32, 6.43, 11.11], [6.29, 2.07, 11.2], [5.01, 4.32, 11.38], [3.8, 6.48, 11.13], [-6.36, 6.53, 11.12], [-1.39, 2.12, 11.16], [-2.57, 4.36, 11.25], [-3.84, 6.55, 11.21], [2.55, 2.76, 9.16]]}, "run_times": ["search for forms and paths on the learned potential PET-MAD, 14 runs (107 to 163 atoms): 2 to 4,017 s each on 8 vCPUs (AMD EPYC, Intel Xeon).", "search for forms and paths on the learned potential PET-MAD, 2 runs (162 to 164 atoms): 1,173 to 5,757 s each on 16 vCPUs (Intel Xeon).", "force constants on the learned potential PET-MAD, from which DFT's optimiser starts, 10 runs (162 to 163 atoms): 57 to 234 s each on 8 vCPUs (AMD EPYC).", "r²SCAN relaxations of forms, paths and saddles in the DFT code, 14 runs (162 to 163 atoms): 13 to 156 s each on one H100.", "r²SCAN single point, with a search for lower electronic states, in the DFT code, 11 runs (162 to 163 atoms): 44 to 58 s each on one H100.", "PBEsol stresses of the perfect crystal, for its lattice, in the DFT code (1 atoms): 4 s on 16 vCPUs (AMD EPYC).", "PBEsol single point, with a search for lower electronic states, in the DFT code, 5 runs (162 to 163 atoms): 26 to 32 s each on one H100.", "RPBE stresses of the perfect crystal, for its lattice, in the DFT code (1 atoms): 5 s on 16 vCPUs (AMD EPYC).", "RPBE single point, with a search for lower electronic states, in the DFT code, 5 runs (162 to 163 atoms): 27 to 40 s each on one H100.", "r²SCAN single point, with a search for lower electronic states, in the DFT code, 5 runs (107 to 163 atoms): 34 to 45 s each on one H200.", "PBEsol single point, with a search for lower electronic states, in the DFT code (163 atoms): 28 s on one H200.", "RPBE single point, with a search for lower electronic states, in the DFT code (163 atoms): 33 s on one H200.", "r²SCAN relaxations of forms, paths and saddles in the DFT code, 4 runs (107 to 108 atoms): 166 to 436 s each on 8 vCPUs (AMD EPYC, Intel Xeon).", "PBEsol single point, with a search for lower electronic states, in the DFT code, 4 runs (107 to 108 atoms): 364 to 812 s each on 8 vCPUs (AMD EPYC, AMD EPYC 9755).", "RPBE single point, with a search for lower electronic states, in the DFT code, 4 runs (107 to 108 atoms): 389 to 898 s each on 8 vCPUs (AMD EPYC, AMD EPYC 9755).", "r²SCAN single point, with a search for lower electronic states, in the DFT code (108 atoms): 371 s on 16 vCPUs (AMD EPYC)."]}